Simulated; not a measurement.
{"series": "A free film of rutile (P4₂/mnm) TiO2 with (100) faces, 6 layers of cations thick, bare", "what_changes": "the strain", "about": "These values are gathered from the members' own records, and the series may have further members that aren't given here. A pair of members is compared in the methods that have both. The methods disagree on it if two put it in opposite orders, each by more than any stated margin, and it's otherwise too close to tell if one is within that margin. Signs are counted likewise. A percentage is null where the mean size is within the margin. Agreement between methods doesn't show that they're right.", "quantities": [{"quantity": "the mean surface energy of its two faces, in J/m²", "methods_and_checks": ["Single points, in VASP unless another code is named, on r²SCAN+rVV10 structures that the learned potential PET-MAD searched, at 0 K with static nuclei. One-shot HSE06 is HSE06's energy and levels on r²SCAN+rVV10's orbitals, without self-consistency. r²SCAN+rVV10's bare surface energies, as means over Wulff shapes, against 17 measured on oxides, nearly all by calorimetry on powders: 28% off on average (our mark is 25%), and 7 are too large in size; the changes between them are 79% off (mark 50%), and 37 of 49 go the right way. This missed our marks. The measurements disagree too: monoclinic ZrO2 has 3.45 J/m² by its heat of solution (Radha et al., 2009), and 1.93 by that of adsorbing water (Drazin and Castro, 2015). r²SCAN+rVV10's shifts of the outer atoms, against 18 from diffraction on TiO2, Al2O3, MgO and ZnO: 64% off on average (our mark is 40%), and 12 are too large in size; 16 of 18 have the right sign. This missed our marks. A search with twice the effort, from another seed, found a lower form, by over 0.02 J/m², in 0 of 40 bare films that keep their phase. The largest gain was 0.00 J/m², or 0% of their mean surface energy. The records give the forms so found, but a film with no such start may have missed as much."], "members": [{"member": "at -2% biaxial strain", "r²SCAN+rVV10": 1.196, "r²SCAN": 0.951, "PBEsol": 0.847, "LDA": 1.114, "one-shot HSE06": 0.789, "HSE06": 0.799}, {"member": "at its crystal's own lattice", "r²SCAN+rVV10": 1.164, "r²SCAN": 0.92, "PBEsol": 0.813, "LDA": 1.073, "one-shot HSE06": 0.752, "HSE06": 0.764}, {"member": "at +2% biaxial strain", "r²SCAN+rVV10": 1.108, "r²SCAN": 0.864, "PBEsol": 0.757, "LDA": 1.011, "one-shot HSE06": 0.687, "HSE06": 0.701}, {"member": "with its lattice free", "r²SCAN+rVV10": 1.141, "r²SCAN": 0.888, "PBEsol": 0.776, "LDA": 1.045, "one-shot HSE06": 0.713, "HSE06": 0.726}], "agreement": {"margin": 0.02, "all methods": {"on_each_member's_sign": {"agree": 4, "disagree": 0}, "on_each_pair's_order": {"agree": 5, "disagree": 0, "too_close_to_tell": 1}}, "r²SCAN against r²SCAN+rVV10": {"on_each_member's_sign": {"agree": 4, "disagree": 0}, "on_each_pair's_order": {"agree": 6, "disagree": 0}, "mean_difference": -0.246, "mean_absolute_difference_as_percent_of_the_mean_size": 21.4, "mean_absolute_difference_in_changes_between_members_as_percent_of_their_mean_size": 9.8}, "PBEsol against r²SCAN+rVV10": {"on_each_member's_sign": {"agree": 4, "disagree": 0}, "on_each_pair's_order": {"agree": 5, "disagree": 0, "too_close_to_tell": 1}, "mean_difference": -0.354, "mean_absolute_difference_as_percent_of_the_mean_size": 30.7, "mean_absolute_difference_in_changes_between_members_as_percent_of_their_mean_size": 16.7}, "LDA against r²SCAN+rVV10": {"on_each_member's_sign": {"agree": 4, "disagree": 0}, "on_each_pair's_order": {"agree": 6, "disagree": 0}, "mean_difference": -0.0915, "mean_absolute_difference_as_percent_of_the_mean_size": 7.9, "mean_absolute_difference_in_changes_between_members_as_percent_of_their_mean_size": 17.4}, "one-shot HSE06 against r²SCAN+rVV10": {"on_each_member's_sign": {"agree": 4, "disagree": 0}, "on_each_pair's_order": {"agree": 6, "disagree": 0}, "mean_difference": -0.417, "mean_absolute_difference_as_percent_of_the_mean_size": 36.2, "mean_absolute_difference_in_changes_between_members_as_percent_of_their_mean_size": 25.1}, "HSE06 against r²SCAN+rVV10": {"on_each_member's_sign": {"agree": 4, "disagree": 0}, "on_each_pair's_order": {"agree": 6, "disagree": 0}, "mean_difference": -0.405, "mean_absolute_difference_as_percent_of_the_mean_size": 35.1, "mean_absolute_difference_in_changes_between_members_as_percent_of_their_mean_size": 21.3}}}, {"quantity": "the film's energy over the compound's usual crystal, in meV per cation", "methods_and_checks": ["Single points, in VASP unless another code is named, on r²SCAN+rVV10 structures that the learned potential PET-MAD searched, at 0 K with static nuclei. One-shot HSE06 is HSE06's energy and levels on r²SCAN+rVV10's orbitals, without self-consistency. r²SCAN+rVV10's bare surface energies, as means over Wulff shapes, against 17 measured on oxides, nearly all by calorimetry on powders: 28% off on average (our mark is 25%), and 7 are too large in size; the changes between them are 79% off (mark 50%), and 37 of 49 go the right way. This missed our marks. The measurements disagree too: monoclinic ZrO2 has 3.45 J/m² by its heat of solution (Radha et al., 2009), and 1.93 by that of adsorbing water (Drazin and Castro, 2015). r²SCAN+rVV10's shifts of the outer atoms, against 18 from diffraction on TiO2, Al2O3, MgO and ZnO: 64% off on average (our mark is 40%), and 12 are too large in size; 16 of 18 have the right sign. This missed our marks. A search with twice the effort, from another seed, found a lower form, by over 0.02 J/m², in 0 of 40 bare films that keep their phase. The largest gain was 0.00 J/m², or 0% of their mean surface energy. The records give the forms so found, but a film with no such start may have missed as much."], "members": [{"member": "at -2% biaxial strain", "r²SCAN+rVV10": 348.4, "r²SCAN": 286.5, "PBEsol": 247.2, "LDA": 301.0, "one-shot HSE06": 235.6, "HSE06": 239.1}, {"member": "at its crystal's own lattice", "r²SCAN+rVV10": 327.5, "r²SCAN": 258.9, "PBEsol": 228.8, "LDA": 301.9, "one-shot HSE06": 211.5, "HSE06": 215.0}, {"member": "at +2% biaxial strain", "r²SCAN+rVV10": 351.4, "r²SCAN": 276.6, "PBEsol": 252.5, "LDA": 347.0, "one-shot HSE06": 236.2, "HSE06": 239.6}, {"member": "with its lattice free", "r²SCAN+rVV10": 321.1, "r²SCAN": 249.9, "PBEsol": 218.3, "LDA": 293.9, "one-shot HSE06": 200.6, "HSE06": 204.3}], "agreement": {"margin": 3.0, "all methods": {"on_each_member's_sign": {"agree": 4, "disagree": 0}, "on_each_pair's_order": {"agree": 4, "disagree": 1, "too_close_to_tell": 1}}, "r²SCAN against r²SCAN+rVV10": {"on_each_member's_sign": {"agree": 4, "disagree": 0}, "on_each_pair's_order": {"agree": 5, "disagree": 0, "too_close_to_tell": 1}, "mean_difference": -69.1, "mean_absolute_difference_as_percent_of_the_mean_size": 20.5, "mean_absolute_difference_in_changes_between_members_as_percent_of_their_mean_size": 36.9}, "PBEsol against r²SCAN+rVV10": {"on_each_member's_sign": {"agree": 4, "disagree": 0}, "on_each_pair's_order": {"agree": 5, "disagree": 0, "too_close_to_tell": 1}, "mean_difference": -100.0, "mean_absolute_difference_as_percent_of_the_mean_size": 29.8, "mean_absolute_difference_in_changes_between_members_as_percent_of_their_mean_size": 13.1}, "LDA against r²SCAN+rVV10": {"on_each_member's_sign": {"agree": 4, "disagree": 0}, "on_each_pair's_order": {"agree": 4, "disagree": 0, "too_close_to_tell": 2}, "mean_difference": -26.2, "mean_absolute_difference_as_percent_of_the_mean_size": 7.8, "mean_absolute_difference_in_changes_between_members_as_percent_of_their_mean_size": 116.8}, "one-shot HSE06 against r²SCAN+rVV10": {"on_each_member's_sign": {"agree": 4, "disagree": 0}, "on_each_pair's_order": {"agree": 5, "disagree": 0, "too_close_to_tell": 1}, "mean_difference": -116.0, "mean_absolute_difference_as_percent_of_the_mean_size": 34.4, "mean_absolute_difference_in_changes_between_members_as_percent_of_their_mean_size": 21.4}, "HSE06 against r²SCAN+rVV10": {"on_each_member's_sign": {"agree": 4, "disagree": 0}, "on_each_pair's_order": {"agree": 5, "disagree": 0, "too_close_to_tell": 1}, "mean_difference": -113.0, "mean_absolute_difference_as_percent_of_the_mean_size": 33.4, "mean_absolute_difference_in_changes_between_members_as_percent_of_their_mean_size": 20.8}}}, {"quantity": "the film's gap, in eV", "methods_and_checks": ["Single points, in VASP unless another code is named, on r²SCAN+rVV10 structures that the learned potential PET-MAD searched, at 0 K with static nuclei. One-shot HSE06 is HSE06's energy and levels on r²SCAN+rVV10's orbitals, without self-consistency. The crystals' ionisation energies in HSE06, one-shot or self-consistent, against 9 from photoemission on oxides and GaN: 7% off on average (our mark is 10%), and 3 are too large in size; the changes between them are 71% off (mark 50%), and 24 of 27 go the right way. This missed our marks. A search with twice the effort, from another seed, found a lower form, by over 0.02 J/m², in 0 of 40 bare films that keep their phase. The largest gain was 0.00 J/m², or 0% of their mean surface energy. The records give the forms so found, but a film with no such start may have missed as much. One-shot gaps are wider than self-consistent ones by 10% in TiO2, 32% in CeO2, and within 5% of them in our other compounds that had both."], "members": [{"member": "at -2% biaxial strain", "r²SCAN+rVV10": 2.65, "one-shot HSE06": 4.24, "HSE06": 3.84}, {"member": "at its crystal's own lattice", "r²SCAN+rVV10": 2.56, "one-shot HSE06": 4.17, "HSE06": 3.75}, {"member": "at +2% biaxial strain", "r²SCAN+rVV10": 2.58, "one-shot HSE06": 4.19, "HSE06": 3.77}, {"member": "with its lattice free", "r²SCAN+rVV10": 2.59, "one-shot HSE06": 4.18, "HSE06": 3.77}], "agreement": {"margin": 0.05, "all methods": {"on_each_member's_sign": {"agree": 4, "disagree": 0}, "on_each_pair's_order": {"agree": 2, "disagree": 0, "too_close_to_tell": 4}}, "one-shot HSE06 against r²SCAN+rVV10": {"on_each_member's_sign": {"agree": 4, "disagree": 0}, "on_each_pair's_order": {"agree": 2, "disagree": 0, "too_close_to_tell": 4}, "mean_difference": 1.6, "mean_absolute_difference_as_percent_of_the_mean_size": 61.7, "mean_absolute_difference_in_changes_between_members_as_percent_of_their_mean_size": null}, "HSE06 against r²SCAN+rVV10": {"on_each_member's_sign": {"agree": 4, "disagree": 0}, "on_each_pair's_order": {"agree": 3, "disagree": 0, "too_close_to_tell": 3}, "mean_difference": 1.19, "mean_absolute_difference_as_percent_of_the_mean_size": 45.8, "mean_absolute_difference_in_changes_between_members_as_percent_of_their_mean_size": null}}}, {"quantity": "the crystal's ionisation energy through the film's faces, as their mean, in eV", "methods_and_checks": ["Single points, in VASP unless another code is named, on r²SCAN+rVV10 structures that the learned potential PET-MAD searched, at 0 K with static nuclei. One-shot HSE06 is HSE06's energy and levels on r²SCAN+rVV10's orbitals, without self-consistency. The crystals' ionisation energies in HSE06, one-shot or self-consistent, against 9 from photoemission on oxides and GaN: 7% off on average (our mark is 10%), and 3 are too large in size; the changes between them are 71% off (mark 50%), and 24 of 27 go the right way. This missed our marks. A search with twice the effort, from another seed, found a lower form, by over 0.02 J/m², in 0 of 40 bare films that keep their phase. The largest gain was 0.00 J/m², or 0% of their mean surface energy. The records give the forms so found, but a film with no such start may have missed as much. One-shot gaps are wider than self-consistent ones by 10% in TiO2, 32% in CeO2, and within 5% of them in our other compounds that had both."], "members": [{"member": "at -2% biaxial strain", "r²SCAN+rVV10": 7.89, "one-shot HSE06": 8.56, "HSE06": 8.66}, {"member": "at its crystal's own lattice", "r²SCAN+rVV10": 7.68, "one-shot HSE06": 8.37, "HSE06": 8.44}, {"member": "at +2% biaxial strain", "r²SCAN+rVV10": 7.62, "one-shot HSE06": 8.3, "HSE06": 8.36}, {"member": "with its lattice free", "r²SCAN+rVV10": 7.74, "one-shot HSE06": 8.43, "HSE06": 8.5}], "agreement": {"margin": 0.05, "all methods": {"on_each_member's_sign": {"agree": 4, "disagree": 0}, "on_each_pair's_order": {"agree": 6, "disagree": 0}}, "one-shot HSE06 against r²SCAN+rVV10": {"on_each_member's_sign": {"agree": 4, "disagree": 0}, "on_each_pair's_order": {"agree": 6, "disagree": 0}, "mean_difference": 0.683, "mean_absolute_difference_as_percent_of_the_mean_size": 8.8, "mean_absolute_difference_in_changes_between_members_as_percent_of_their_mean_size": 8.0}, "HSE06 against r²SCAN+rVV10": {"on_each_member's_sign": {"agree": 4, "disagree": 0}, "on_each_pair's_order": {"agree": 6, "disagree": 0}, "mean_difference": 0.757, "mean_absolute_difference_as_percent_of_the_mean_size": 9.8, "mean_absolute_difference_in_changes_between_members_as_percent_of_their_mean_size": 10.3}}}, {"quantity": "the mean surface stress, in N/m", "methods_and_checks": ["Single points, in VASP unless another code is named, on r²SCAN+rVV10 structures that the learned potential PET-MAD searched, at 0 K with static nuclei. One-shot HSE06 is HSE06's energy and levels on r²SCAN+rVV10's orbitals, without self-consistency. It hasn't been checked against measurements. A search with twice the effort, from another seed, found a lower form, by over 0.02 J/m², in 0 of 40 bare films that keep their phase. The largest gain was 0.00 J/m², or 0% of their mean surface energy. The records give the forms so found, but a film with no such start may have missed as much."], "members": [{"member": "at -2% biaxial strain", "r²SCAN+rVV10": 0.5}, {"member": "at its crystal's own lattice", "r²SCAN+rVV10": 0.06}, {"member": "at +2% biaxial strain", "r²SCAN+rVV10": -0.63}]}]}